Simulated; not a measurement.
{"formula": "La4IrGa3", "space_group": "Pmm2", "property": "relaxed structure and formation energy", "method": {"name": "r²SCAN", "program": "dft", "known_error": "On alloys and other crystals with few anions or none in our tests, it missed measured formation enthalpies by 0.05 eV per atom and volumes by 1.5% on average. Its competing phases and elements may have used any of our builds. Put on one zero, their energies agreed within 0.13 meV per atom in nine of ten, but about one magnetic run in fifty ended in another state."}, "notes": ["A learned potential took the relaxation's first steps, and DFT finished it. No distortion of lower symmetry was looked for, except any that an order of spins or orbitals brings, so the crystal may be unstable against one.", "The values with spin–orbit coupling rest on a further run, with no atom moved. All the others leave it out.", "The hull is built from a list of measured and predicted phases of these elements, in the same method. Most of those were relaxed by a learned potential and then loosely by DFT, which in a few left the potential's cell as it was.", "In our tests the cohesive energies of 22 transition metals missed by 0.4 eV per atom on average, and a compound carries its elements' errors in proportion.", "The states at the Fermi level are averaged over about 0.1 eV.", "A label such as La1 counts that element's sites, in the structure's order.", "The formation energy is relative to double hcp La, fcc Ir and α-Ga.", "Our list of phases has no other structure of this formula, so none was compared."], "structure": {"cell": {"a": 4.343, "b": 4.503, "c": 10.975}, "sites": [["La", "1a", 0, 0, 0], ["La", "1b", 0, 0.5, 0.4714], ["La", "1c", 0.5, 0, 0.7018], ["La", "1d", 0.5, 0.5, 0.2045], ["Ir", "1a", 0, 0, 0.2685], ["Ga", "1b", 0, 0.5, 0.7746], ["Ga", "1c", 0.5, 0, 0.4044], ["Ga", "1d", 0.5, 0.5, 0.9139]], "relaxed_in": "r²SCAN", "before_relaxation": {"source": "a calculated one from the Alexandria database", "space_group": "Pmm2", "cell": {"a": 4.33, "b": 4.47, "c": 11.086}, "sites": [["La", "1a", 0, 0, 0], ["La", "1b", 0, 0.5, 0.4771], ["La", "1c", 0.5, 0, 0.7012], ["La", "1d", 0.5, 0.5, 0.2063], ["Ir", "1a", 0, 0, 0.2684], ["Ga", "1b", 0, 0.5, 0.7751], ["Ga", "1c", 0.5, 0, 0.4082], ["Ga", "1d", 0.5, 0.5, 0.916]]}}, "values": {"formation_energy_eV_per_atom": -0.699, "energy_above_hull_meV_per_atom": 37, "cohesive_energy_eV_per_atom": 4.62, "band_gap_eV": 0.0, "states_at_fermi_level_per_eV_per_atom": 0.93, "unenhanced_sommerfeld_coefficient_mJ_per_K2_per_mol_of_atoms": 2.19, "density_g_per_cm3": 7.4, "volume_Å3_per_atom": 26.83, "magnetic_order": "none", "formation_energy_with_spin_orbit_eV_per_atom": -0.698, "band_gap_with_spin_orbit_eV": 0.0, "states_at_fermi_level_with_spin_orbit_per_eV_per_atom": 0.94, "dimensions_of_bonding": 3, "is_polar": true, "nearest_neighbours_Å": {"Ir–Ga": 2.63, "Ga–Ga": 2.66, "La–Ir": 2.95, "La–Ga": 3.14}, "neighbours": {"La1": "1 Ir at 2.95 Å, 6 Ga (4 at 3.27 and 2 at 3.35 Å) and 6 La (4 at 3.85 and 2 at 3.93 Å)", "La2": "2 Ir at 3.17 Å, 5 Ga (4 at 3.21 and 1 at 3.33 Å) and 6 La (2 at 3.65 and 4 at 4.02 Å)", "La3": "7 Ga (4 at 3.23, 2 at 3.24 and 1 at 3.26 Å) and 6 La (2 at 3.93 and 4 at 4.02 Å)", "La4": "3 Ga (2 at 3.14 and 1 at 3.19 Å), 4 Ir at 3.21 Å and 6 La (2 at 3.65 and 4 at 3.85 Å)", "Ir": "2 Ga at 2.63 Å (111° apart) and 7 La (1 at 2.95, 2 at 3.17 and 4 at 3.21 Å)", "Ga1 and Ga3": "2 Ga at 2.66 Å (110° apart) and 7 La at 3.19 to 3.35 Å", "Ga2": "2 Ir at 2.63 Å (111° apart) and 7 La (2 at 3.14, 4 at 3.21 and 1 at 3.26 Å)"}, "lowest_mixture_of_other_formulas": [{"formula": "La2Ga3", "space_group": "Cmcm", "share_of_atoms": 0.625, "formation_energy_eV_per_atom": -0.768, "structure_is_from": "Alexandria"}, {"formula": "La2Ir", "space_group": "Pnma", "share_of_atoms": 0.375, "formation_energy_eV_per_atom": -0.685, "structure_is_from": "Alexandria"}], "energy_above_that_mixture_meV_per_atom": 37}, "notes_on_the_results": {"notes": ["The relaxed crystal is itself among the listed phases, one from Alexandria.", "No lower state came from starting with parallel or opposed spins."]}, "run_times": {"relaxation_and_ground_state": ["The learned potential PET-MAD, first guess at the structure, which DFT may not use (8 atoms): 12 s on 4 vCPUs (AMD EPYC).", "r²SCAN single point, 16 runs (8 atoms): from 11 s (168 k-points, light settings) to 67 s (168 k-points, spin-polarised, light settings) on 4 vCPUs (AMD EPYC), summing to 11 min.", "r²SCAN single point, 4 runs (16 atoms, spin-polarised, light settings): from 28 s to 63 s (both of those: 72 k-points) on 16 vCPUs (AMD EPYC), summing to 2.8 min.", "r²SCAN relaxation (8 atoms, 196 k-points, 6 steps): 17 s on 16 vCPUs (AMD EPYC).", "r²SCAN single point with band energies (8 atoms, 210 k-points, bands at 197 k-points): 16 s on 16 vCPUs (AMD EPYC).", "r²SCAN single point with density of states (8 atoms, 147 k-points, 1,176-point k-mesh for the density of states): 20 s on 16 vCPUs (AMD EPYC).", "r²SCAN+SOC single point with density of states (8 atoms, 147 k-points, 1,176-point k-mesh for the density of states): 58 s on 16 vCPUs (AMD EPYC).", "Together these used 2.0 vCPU-hours."]}}